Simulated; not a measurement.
{"formula": "FrPaAs2", "space_group": "R-3m", "property": "relaxed structure and formation energy", "method": {"name": "r²SCAN+rVV10", "program": "dft", "known_error": "On compounds of Pa to Cm in our tests, with or without rVV10, it missed over 50 measured formation enthalpies by 0.07 to 0.08 eV per atom and 147 volumes by 2.2% on average."}, "notes": ["A learned potential took the relaxation's first steps, and DFT finished it. No distortion of lower symmetry was looked for, except any that an order of spins or orbitals brings, so the crystal may be unstable against one.", "The values with spin–orbit coupling rest on a further run, with no atom moved. All the others leave it out. With Pa to Cm we haven't tested the coupling's effect on the formation energy against measurement, and it can differ much between functionals and between programs.", "The hull is built from a list of measured and predicted phases of these elements, in the same method. Most of those were relaxed by a learned potential and then loosely by DFT, which in a few left the potential's cell as it was.", "Our list of phases has no other structure of this formula, so none was compared.", "Nearly all the compounds of Fr from which the hull is built are copies of like elements' compounds, so a missing competing phase is likelier than usual.", "Few compounds of Pa have been made, so a missing competing phase is likelier than usual.", "Francium and protactinium have no stable isotopes, so this crystal is radioactive.", "The gap in r²SCAN+rVV10 is typically 20 to 30% too narrow, by our tests."], "values": {"formation_energy_eV_per_atom": -0.945, "energy_above_hull_meV_per_atom": 0, "band_gap_eV": 1.24, "gap_is_direct": false, "least_direct_gap_eV": 1.32, "density_g_per_cm3": 7.48, "volume_Å3_per_atom": 33.52, "magnetic_order": "none", "formation_energy_with_spin_orbit_eV_per_atom": -0.968, "band_gap_with_spin_orbit_eV": 1.16, "least_direct_gap_with_spin_orbit_eV": 1.2, "dimensions_of_bonding": 3, "is_polar": false, "nearest_neighbours_Å": {"Pa–As": 2.85, "Fr–As": 3.74}, "neighbours": {"Fr": "6 As at 3.74 Å", "Pa": "6 As at 2.85 Å [PaAs₆ octahedron, angles 83 to 97°]", "As": "3 Pa at 2.85 Å and 3 Fr at 3.74 Å"}, "lowest_mixture_of_other_formulas": [{"formula": "Pa3As4", "space_group": "I-43d", "share_of_atoms": 0.583, "formation_energy_eV_per_atom": -1.184, "structure_is_from": "the Materials Project"}, {"formula": "Fr5As4", "space_group": "C2/m", "share_of_atoms": 0.321, "formation_energy_eV_per_atom": -0.545, "structure_is_by_analogy": true}, {"formula": "Fr3As", "space_group": "P6_3cm", "share_of_atoms": 0.095, "formation_energy_eV_per_atom": -0.389, "structure_is_by_analogy": true}], "energy_above_that_mixture_meV_per_atom": -42}, "structure": {"cell": {"a": 4.279, "c": 25.367}, "sites": [["Fr", "3a", 0, 0, 0], ["Pa", "3b", 0, 0, 0.5], ["As", "6c", 0, 0, 0.2228]], "relaxed_in": "r²SCAN+rVV10", "before_relaxation": {"source": "a guess, made by putting other elements into another crystal's structure, with its cell estimated from like compounds, by learned potentials and a fit to DFT's volumes", "space_group": "R-3m", "cell": {"a": 4.327, "c": 25.298}, "sites": [["Fr", "3a", 0, 0, 0], ["Pa", "3b", 0, 0, 0.5], ["As", "6c", 0, 0, 0.2239]]}}, "notes_on_the_results": {"notes": ["Through its 6 As, Pa shares edges with 6 Pa. That count leaves out Fr.", "The formation energy is relative to bcc Fr (a calculated form, as the solid has never been made), tetragonal Pa and grey As.", "The relaxed crystal is itself among the listed phases, one built by analogy with a form of CsPaAs₂.", "No moments survive from a start with parallel spins.", "The band gap is indirect, from a point near k = (0.25, 0.08, 1) to the zone-boundary point k = (0, 0, 1.5). The least direct gap lies at a point near k = (0.29, 0, 1.02). Here k is in the reciprocal axes of the conventional cell."]}, "run_times": {"relaxation_and_ground_state": ["The learned potential PET-MAD, first guess at the structure, which DFT may not use (4 atoms): 11 s on 4 vCPUs (AMD EPYC).", "r²SCAN+rVV10 single point, 3 runs (4 atoms): from 27 s (49 k-points) to 57 s (81 k-points, spin-polarised) on 4 vCPUs (Intel Xeon), summing to 2.0 min.", "r²SCAN+rVV10 relaxation (4 atoms, 81 k-points, 5 steps): 62 s on 4 vCPUs (Intel Xeon).", "r²SCAN+rVV10 single point with band energies, 4 runs (4 atoms, 81 k-points): from 14 s (bands at 26 k-points) to 29 s (bands at 51 k-points) on 4 vCPUs (Intel Xeon), summing to 81 s.", "r²SCAN+rVV10+SOC single point with band energies (4 atoms, 49 k-points, bands at 12 k-points): 94 s on 4 vCPUs (Intel Xeon).", "Together these used 25 vCPU-minutes."]}}